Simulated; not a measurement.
{"formula": "Ba3Au2Ga2", "space_group": "Immm", "property": "optical response and colour of a metal", "method": {"name": "r²SCAN", "program": "dft", "known_error": "In our tests on 21 metals, its reflectance near 633 nm missed the measured one by 4 percentage points in the median, but by 19 to 28 in copper, TiN and AuAl₂, and in an earlier test by 38 in VN."}, "notes": ["The spectrum is that of independent particles, without local fields or spin–orbit coupling. The free electrons' damping isn't calculated, but taken as 0.1 eV. The transitions between bands are smeared by 0.1 eV, and their lifetimes, which would smooth peaks and dips, are left out.", "A reflectance is a flat surface's at normal incidence, and the colour is that of its mirror reflection in daylight. They and ε are means over polarisations. The film is free-standing and has that mean ε, and the sunlight is AM1.5G. The sphere is far smaller than the wavelength, and a value for a range is a mean over photon energy.", "r²SCAN puts the filled d bands of Au too high, so any transitions from them begin too low, in a true metal by some tenths of an eV.", "The lowest plasmon is taken as the first energy at which ε₁ rises through zero with an ε₂ under 2, or under 5 if that zero is sharp. The strongest peak of energy loss can lie far higher. Over 8 eV ε₁ often grazes zero, so the plasmon can be many eV wide, and another zero could have counted. Its energy hasn't been tested against measurement."], "values": {"unscreened_plasma_energy_of_free_electrons_eV": 2.97, "least_unscreened_plasma_energy_over_polarisations_eV": 2.48, "polarisation_of_plasmon_and_onset": "along a", "lowest_plasmon_eV": 8.28, "interband_onset_eV": null, "reflectance_percent": {"450 nm": 45, "550 nm": 51, "633 nm": 59, "650 nm": 60}, "permittivity_at_633_nm": {"ε1": -7.3, "ε2": 12}, "interband_ε2": {"0.5 eV": 51, "0.75 eV": 34, "1 eV": 28, "1.25 eV": 26, "1.5 eV": 21, "2 eV": 11, "3 eV": 4.7, "5 eV": 6.4}, "plasmonic_quality_−ε1/ε2_at_633_nm": 0.6, "colour_CIELAB": {"L*": 78, "a*": 1, "b*": 7, "C*": 7}, "sunlight_absorbed_by_an_opaque_piece_percent": 44, "daylight_through_a_10_nm_film_percent": 39, "width_of_hyperbolic_range_eV": 0.0, "absorption_of_a_small_sphere_in_water_um2_per_um3": {"400 to 700 nm": 28, "700 to 1350 nm": 6.6}, "mean_interband_ε2_from_800_to_2500_nm": 30}, "structure": {"cell": {"a": 4.697, "b": 4.932, "c": 19.165}, "sites": [["Ba", "2a", 0, 0, 0], ["Ba", "4j", 0.5, 0, 0.1836], ["Au", "4j", 0.5, 0, 0.3669], ["Ga", "4i", 0, 0, 0.4353]], "relaxed_in": "r²SCAN", "starting_structure": "a calculated one from the Alexandria database"}, "ground_state": {"method": "r²SCAN", "program": "dft", "energy_above_hull_meV_per_atom": 57, "magnetic_order": "none"}, "notes_on_the_results": {"notes": ["The free electrons' plasma energy is 2.97 eV (3.7 along a, 2.6 along b and 2.5 along c). The plasmon is given for light polarised along a, where the crystal conducts best. That polarisation's ε₁ first rises through zero at 3.41 eV, but with an ε₂ of 5.1 that is too damped to count as a plasmon. The lowest zero that is sharp, or has little loss, is the plasmon at 8.28 eV.", "Up to 8 eV, the mean ε₂ of the transitions between bands has a local peak of 6.5 at 4.9 eV. For light polarised along a, the ε₂ of the transitions between bands is already over 1 at 0.3 eV, the lowest energy that is looked at, so no onset is given. A clear window, in which it stays under 1 just above the plasmon, is looked for only where the plasmon lies under 5 eV.", "At 633 nm, by axis, ε is −10 + 13i along a, −2.6 + 7.1i along b and −9.2 + 16i along c. Depending on the polarisation, it reflects 66% along a, 46% along b and 64% along c, a contrast of 19 points by the unrounded values.", "Between 0.5 and 5 eV, a small sphere of it in water absorbs with its most prominent peak at 3.35 eV, where its cross-section for each volume is 82 μm² per μm³ and ε is −3.4 + 2.1i for the polarisation that absorbs most. The sphere's plasmon needs ε₁ near −3.5 and a small ε₂.", "From 3.87 eV to 5.20 eV, ε₁ is negative for one polarisation and positive for another, and that is the widest of several such stretches. But to count as hyperbolic it has to be larger in size than ε₂ in both, and no such range is 0.05 eV wide. Within that stretch it comes nearest at 4.28 eV, where ε is −1.3 + 5.6i along a, 3.7 + 5.8i along b and 1.4 + 3.1i along c."]}, "run_times": {"this_property": ["r²SCAN single point with independent-particle optics (7 atoms, 243 k-points, 123 bands, k·p interpolation between the k-points): 68 s on 4 vCPUs (AMD EPYC)."]}}